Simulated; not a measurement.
{"material": "amorphous Ho₀.₇Mg₀.₃O₁.₃₅ on Si₃Ge", "family": "amorphous insulators on silicon, germanium and other cubic channels", "design": {"channel": "Si3Ge", "host": "Ho", "guest": "Mg", "share": 0.3, "nitrogen": 0}, "what": "one periodic stack of amorphous Ho₀.₇Mg₀.₃O₁.₃₅ and Si₃Ge(001), with two interfaces", "formula": "Ho36Mg15Ge24O85Si64", "method": "A stack is periodic, with two abrupt interfaces on Si₃Ge(001), and has no native oxide, interlayer, hydrogen or fixed charge. The insulator has just enough extra anions to take the electrons of the faces' cut bonds. The channel is an unstrained, ordered cell of eight atoms, and not a random alloy. The insulator was melted and quenched between the faces by the learned potential PET-MAD, with every mass set to 25 u, under restraints that keep the channel whole, its back bonds free of anions, the anions apart and the film unpolarised. Then r²SCAN relaxed it for up to about eight steps at one k-point, with the channel's inner planes held, and lined up the two sides by the potentials at their atoms. The insulator's edges are medians over 6 cells of the glass alone, which PET-MAD quenched and r²SCAN relaxed. They are from PBE0 with 1/ε∞ of exact exchange, in one snapshot of PET-MAD's zero-point and 300 K vibrations. The channel's edges are HSE06's at r²SCAN's lattice, with the valence edge raised as spin–orbit coupling raises r²SCAN's. The code is our DFT code, but for the channel's lattice and spin–orbit shift and the glass's ε∞, which are VASP's.", "check_against_measurements": {"summary": "This method failed its check, against internal photoemission from one group on 12 channels and photoemission from seven groups on silicon. Between channels, a change in the insulator's conduction edge over the channel's valence edge was 0.68 eV off (root mean square), where 0.5 was allowed and predicting no change gives 0.70. A change of insulator was 0.69 eV off for electrons, against 0.64, and 0.87 for holes, against 0.92. Without silica, both were about twice as far off as predicting no change. Against internal photoemission, the conduction edges of insulators other than silica lay 0.5 eV too low on silicon, on average, and 0.5 eV too high on germanium. Barriers for holes were 0.7 eV too high on average, and Al₂O₃'s and HfO₂'s on silicon 0.9 to 2.3 eV too high. Nine of the alloy channels weren't compared, SiGe among them. The channel's gap, which the barrier for electrons subtracts, is unchecked, as are the density, the permittivity and the bonds.", "properties": {}}, "known_limit": "Where our DFT code holds a lanthanide's 4f shell in the core, it uses pslibrary's PAW files with an added f projector. That projector was set by agreement with VASP, so a repeat in VASP isn't wholly independent.", "caveats": ["The potential feels no long-range field, and it sets where the ions near the interface end up, and so the interface's dipole. Melting eight pairs again in r²SCAN moved their mean barriers by up to 0.7 eV, and the standard errors leave that out.", "A stack has a gap if r²SCAN gives it over 0.3 eV at its one k-point. The others are averaged in, and the mean is unsound if they are the majority.", "The learned potential treated Ho as Y. DFT has Ho with its 4f shell in the core, so the edges leave out any 4f levels.", "By our own rule, a cell is partly crystallised if its cations' strongest Bragg peak is over half a perfect crystal's. Glassy ones have 0.15 to 0.4 of it, and some lie between.", "The hybrid's gaps of these glasses can miss those of real films by about 2 eV either way. Silica's is 9.9 eV against a measured 8.9 (Afanas'ev and Stesmans, 2000)."], "this_stack": {"electron_barrier_ev": 1.417, "hole_barrier_ev": 3.21, "r2scan_gap_at_one_k_point_ev": 1.212}, "mean_of_all_stacks": {"electron_barrier_ev": 1.825, "hole_barrier_ev": 2.802, "percent_with_a_gap": 90.0}, "partly_crystallised": false, "strongest_bragg_peak_of_the_cations": 0.257, "mean_atom_of_the_channel_faces": {"bonds_to_insulator_anions": 2.0, "bonds_to_insulator_cations": 0.062, "bonds_along_the_face": 0.125, "share_with_under_four_bonds": 0.0}, "largest_force_left_ev_angstrom": 0.08, "quench_ps": 14.1, "structure_from_learned_potential": {"lattice_angstrom": [[10.99, 0.0, 0.0], [0.0, 10.99, 0.0], [0.0, 0.0, 31.818]], "sites_fractional": [["Si", 0.9786, 0.9718, 0.4319], ["Si", 0.2852, 0.2569, 0.435], ["Si", 0.9811, 0.4859, 0.4322], ["Si", 0.2638, 0.7814, 0.4289], ["Si", 0.4877, 0.9868, 0.4287], ["Si", 0.7886, 0.265, 0.4417], ["Si", 0.4586, 0.4905, 0.4388], ["Si", 0.7822, 0.7542, 0.4289], ["Ge", 0.1275, 0.3641, 0.3949], ["Si", 0.3862, 0.1299, 0.3868], ["Ge", 0.1233, 0.8809, 0.3852], ["Si", 0.3686, 0.6261, 0.3901], ["Ge", 0.6232, 0.3744, 0.4005], ["Si", 0.8748, 0.1241, 0.3921], ["Ge", 0.6314, 0.8687, 0.3899], ["Si", 0.8831, 0.6196, 0.385], ["Si", 0.0014, 0.246, 0.3476], ["Ge", 0.2544, 0.0081, 0.3439], ["Si", 0.0018, 0.7491, 0.3435], ["Ge", 0.2445, 0.4971, 0.3469], ["Si", 0.5094, 0.2572, 0.347], ["Ge", 0.7503, 0.0032, 0.3458], ["Si", 0.4994, 0.7466, 0.3463], ["Ge", 0.7435, 0.4951, 0.3475], ["Si", 0.1236, 0.1264, 0.3022], ["Si", 0.3764, 0.3736, 0.3022], ["Si", 0.1236, 0.6264, 0.3022], ["Si", 0.3764, 0.8736, 0.3022], ["Si", 0.6236, 0.1264, 0.3022], ["Si", 0.8764, 0.3736, 0.3022], ["Si", 0.6236, 0.6264, 0.3022], ["Si", 0.8764, 0.8736, 0.3022], ["Si", 0.9986, 0.0014, 0.26], ["Si", 0.2514, 0.2486, 0.26], ["Si", 0.9986, 0.5014, 0.26], ["Si", 0.2514, 0.7486, 0.26], ["Si", 0.4986, 0.0014, 0.26], ["Si", 0.7514, 0.2486, 0.26], ["Si", 0.4986, 0.5014, 0.26], ["Si", 0.7514, 0.7486, 0.26], ["Ge", 0.1236, 0.3736, 0.2168], ["Si", 0.3764, 0.1264, 0.2168], ["Ge", 0.1236, 0.8736, 0.2168], ["Si", 0.3764, 0.6264, 0.2168], ["Ge", 0.6236, 0.3736, 0.2168], ["Si", 0.8764, 0.1264, 0.2168], ["Ge", 0.6236, 0.8736, 0.2168], ["Si", 0.8764, 0.6264, 0.2168], ["Si", 0.9986, 0.2486, 0.1727], ["Ge", 0.2514, 0.0014, 0.1727], ["Si", 0.9986, 0.7486, 0.1727], ["Ge", 0.2514, 0.5014, 0.1727], ["Si", 0.4986, 0.2486, 0.1727], ["Ge", 0.7514, 0.0014, 0.1727], ["Si", 0.4986, 0.7486, 0.1727], ["Ge", 0.7514, 0.5014, 0.1727], ["Si", 0.1236, 0.1264, 0.1295], ["Si", 0.3764, 0.3736, 0.1295], ["Si", 0.1236, 0.6264, 0.1295], ["Si", 0.3764, 0.8736, 0.1295], ["Si", 0.6236, 0.1264, 0.1295], ["Si", 0.8764, 0.3736, 0.1295], ["Si", 0.6236, 0.6264, 0.1295], ["Si", 0.8764, 0.8736, 0.1295], ["Si", 0.003, 0.0012, 0.0866], ["Si", 0.2504, 0.2478, 0.0883], ["Si", 0.0015, 0.5049, 0.0872], ["Si", 0.2576, 0.7391, 0.0881], ["Si", 0.5072, 0.9984, 0.0873], ["Si", 0.7546, 0.2439, 0.0868], ["Si", 0.5015, 0.5041, 0.0813], ["Si", 0.7542, 0.7465, 0.086], ["Ge", 0.1239, 0.3731, 0.0456], ["Si", 0.3839, 0.1328, 0.0471], ["Ge", 0.1274, 0.859, 0.0481], ["Si", 0.379, 0.6388, 0.0366], ["Ge", 0.6483, 0.3764, 0.0386], ["Si", 0.883, 0.1291, 0.0421], ["Ge", 0.6081, 0.8502, 0.043], ["Si", 0.892, 0.6328, 0.0407], ["Si", 0.982, 0.2826, 0.9996], ["Ge", 0.2819, 0.9718, 0.0119], ["Si", 0.9934, 0.7796, 0.9949], ["Ge", 0.2562, 0.488, 0.9984], ["Si", 0.4423, 0.2573, 0.9904], ["Ge", 0.7559, 0.9819, 0.0058], ["Si", 0.4387, 0.7526, 0.9743], ["Ge", 0.8293, 0.458, 0.0019], ["O", 0.4245, 0.233, 0.8252], ["O", 0.6867, 0.8851, 0.534], ["O", 0.0453, 0.2619, 0.9536], ["O", 0.5727, 0.7264, 0.9569], ["Ho", 0.2457, 0.9778, 0.499], ["Ho", 0.2911, 0.5837, 0.7891], ["Ho", 0.7758, 0.0175, 0.7571], ["Ho", 0.9509, 0.1463, 0.5267], ["O", 0.8688, 0.4614, 0.7621], ["O", 0.4033, 0.4331, 0.664], ["O", 0.1545, 0.0774, 0.5505], ["Ho", 0.517, 0.0292, 0.9264], ["Mg", 0.3785, 0.5638, 0.5366], ["O", 0.2827, 0.916, 0.618], ["O", 0.0366, 0.5073, 0.8737], ["Mg", 0.4074, 0.3033, 0.62], ["Ho", 0.559, 0.562, 0.6104], ["Ho", 0.7333, 0.3215, 0.7264], ["O", 0.0545, 0.314, 0.5381], ["O", 0.1313, 0.0504, 0.8112], ["O", 0.8876, 0.8848, 0.9861], ["O", 0.9567, 0.4776, 0.6072], ["O", 0.0181, 0.8752, 0.6099], ["O", 0.5402, 0.9478, 0.6064], ["O", 0.5713, 0.0104, 0.772], ["Ho", 0.8506, 0.0964, 0.653], ["O", 0.3918, 0.1915, 0.9477], ["O", 0.2146, 0.2746, 0.8787], ["O", 0.1363, 0.4453, 0.6833], ["O", 0.1916, 0.7509, 0.87], ["Ho", 0.4023, 0.8221, 0.8625], ["O", 0.3665, 0.375, 0.4515], ["O", 0.3234, 0.9728, 0.8994], ["O", 0.9319, 0.011, 0.7136], ["O", 0.8485, 0.2716, 0.8755], ["O", 0.3869, 0.1771, 0.6658], ["Mg", 0.1291, 0.6162, 0.7088], ["O", 0.262, 0.1763, 0.4775], ["O", 0.8215, 0.6132, 0.8389], ["Mg", 0.1113, 0.7382, 0.5909], ["O", 0.4306, 0.6959, 0.6351], ["O", 0.3173, 0.6373, 0.7173], ["Ho", 0.6859, 0.6315, 0.9131], ["O", 0.9069, 0.3025, 0.6868], ["O", 0.4741, 0.9133, 0.699], ["O", 0.6691, 0.4653, 0.6678], ["O", 0.606, 0.6947, 0.7059], ["Ho", 0.6037, 0.1322, 0.8275], ["O", 0.3737, 0.8848, 0.4414], ["O", 0.854, 0.0746, 0.5802], ["O", 0.248, 0.406, 0.7645], ["O", 0.4639, 0.5728, 0.481], ["O", 0.5375, 0.034, 0.4728], ["Ho", 0.0511, 0.3196, 0.637], ["O", 0.7855, 0.4868, 0.9479], ["O", 0.5624, 0.9544, 0.8652], ["O", 0.39, 0.3936, 0.9915], ["Ho", 0.5313, 0.7992, 0.7588], ["O", 0.8804, 0.3834, 0.4463], ["O", 0.0094, 0.0274, 0.899], ["O", 0.4164, 0.9023, 0.9826], ["O", 0.1492, 0.6966, 0.6515], ["O", 0.1903, 0.7828, 0.4743], ["Ho", 0.7327, 0.8347, 0.842], ["O", 0.7302, 0.6821, 0.6142], ["Mg", 0.2027, 0.8447, 0.9277], ["O", 0.1807, 0.9861, 0.9691], ["Ho", 0.0451, 0.3643, 0.7423], ["Ho", 0.266, 0.5338, 0.6317], ["Ho", 0.8929, 0.4219, 0.8339], ["O", 0.1538, 0.8951, 0.7178], ["Ho", 0.6182, 0.8281, 0.6565], ["O", 0.7201, 0.0319, 0.9524], ["O", 0.9348, 0.667, 0.7014], ["O", 0.4072, 0.9084, 0.5308], ["Ho", 0.9876, 0.8424, 0.677], ["Mg", 0.132, 0.0085, 0.6064], ["O", 0.4999, 0.6816, 0.5559], ["Ho", 0.2292, 0.2285, 0.8048], ["Mg", 0.4019, 0.051, 0.6232], ["O", 0.8016, 0.9022, 0.6494], ["O", 0.3455, 0.8031, 0.797], ["O", 0.5751, 0.7096, 0.8598], ["Mg", 0.101, 0.3855, 0.9114], ["O", 0.0293, 0.2918, 0.8069], ["O", 0.9003, 0.8437, 0.4468], ["O", 0.0223, 0.5611, 0.474], ["Ho", 0.0289, 0.5121, 0.5446], ["Ho", 0.1811, 0.113, 0.9184], ["O", 0.9637, 0.8098, 0.8174], ["O", 0.7352, 0.8133, 0.7719], ["Ho", 0.5061, 0.5228, 0.7143], ["Ho", 0.9543, 0.1201, 0.8415], ["Ho", 0.7142, 0.3078, 0.9217], ["O", 0.5754, 0.1963, 0.8944], ["O", 0.8188, 0.7892, 0.9023], ["Ho", 0.1452, 0.8597, 0.7927], ["O", 0.7202, 0.6922, 0.4685], ["Ho", 0.308, 0.8105, 0.6804], ["Ho", 0.564, 0.0396, 0.5429], ["O", 0.5298, 0.3177, 0.7316], ["O", 0.4304, 0.4436, 0.5778], ["Mg", 0.2579, 0.5995, 0.8992], ["O", 0.2267, 0.3383, 0.6077], ["O", 0.1814, 0.2071, 0.732], ["O", 0.7521, 0.2102, 0.782], ["O", 0.0593, 0.1167, 0.6478], ["Ho", 0.887, 0.6681, 0.7721], ["O", 0.3438, 0.7253, 0.9351], ["O", 0.7897, 0.1993, 0.487], ["O", 0.3608, 0.5211, 0.8562], ["Ho", 0.5611, 0.7678, 0.5004], ["Ho", 0.836, 0.5561, 0.655], ["Mg", 0.1033, 0.0699, 0.7087], ["O", 0.2104, 0.4908, 0.9447], ["Ho", 0.9903, 0.7001, 0.8759], ["Ho", 0.5081, 0.1199, 0.7168], ["O", 0.0345, 0.0143, 0.477], ["Ho", 0.2518, 0.2531, 0.5462], ["O", 0.5926, 0.2797, 0.9901], ["O", 0.978, 0.7183, 0.5455], ["Mg", 0.3048, 0.3236, 0.7064], ["Mg", 0.0159, 0.7386, 0.4859], ["Mg", 0.5348, 0.5497, 0.838], ["O", 0.4195, 0.1677, 0.5744], ["Mg", 0.4169, 0.8208, 0.586], ["Ho", 0.8339, 0.8474, 0.5791], ["O", 0.7917, 0.0184, 0.8284], ["O", 0.2084, 0.5965, 0.5641], ["O", 0.6045, 0.4489, 0.8856], ["O", 0.6975, 0.1273, 0.6977], ["O", 0.1001, 0.647, 0.7696], ["O", 0.0541, 0.751, 0.9494], ["Ho", 0.4141, 0.3292, 0.8836], ["O", 0.4975, 0.5898, 0.78], ["Mg", 0.8725, 0.9466, 0.9272]]}, "structure_after_r2scan": {"lattice_angstrom": [[10.99, 0.0, 0.0], [0.0, 10.99, 0.0], [0.0, 0.0, 31.818]], "sites_fractional": [["Si", 0.9709, 0.9709, 0.4323], ["Si", 0.2781, 0.2576, 0.4358], ["Si", 0.9749, 0.4863, 0.4326], ["Si", 0.2561, 0.7812, 0.4297], ["Si", 0.4798, 0.986, 0.4307], ["Si", 0.7845, 0.2645, 0.441], ["Si", 0.4526, 0.4903, 0.4397], ["Si", 0.7702, 0.756, 0.4302], ["Ge", 0.1226, 0.3655, 0.3953], ["Si", 0.3813, 0.1302, 0.3882], ["Ge", 0.1176, 0.881, 0.3858], ["Si", 0.3651, 0.6263, 0.3911], ["Ge", 0.6187, 0.3743, 0.4018], ["Si", 0.8712, 0.1246, 0.392], ["Ge", 0.6244, 0.8713, 0.3907], ["Si", 0.876, 0.6218, 0.3864], ["Si", 0.9997, 0.2451, 0.3473], ["Ge", 0.2526, 0.0066, 0.3443], ["Si", 0.9982, 0.7469, 0.3439], ["Ge", 0.2439, 0.4965, 0.3469], ["Si", 0.5065, 0.2553, 0.3474], ["Ge", 0.7482, 0.0018, 0.3459], ["Si", 0.4972, 0.746, 0.3466], ["Ge", 0.742, 0.4938, 0.3476], ["Si", 0.1236, 0.1264, 0.3022], ["Si", 0.3764, 0.3736, 0.3022], ["Si", 0.1236, 0.6264, 0.3022], ["Si", 0.3764, 0.8736, 0.3022], ["Si", 0.6236, 0.1264, 0.3022], ["Si", 0.8764, 0.3736, 0.3022], ["Si", 0.6236, 0.6264, 0.3022], ["Si", 0.8764, 0.8736, 0.3022], ["Si", 0.9986, 0.0014, 0.26], ["Si", 0.2514, 0.2486, 0.26], ["Si", 0.9986, 0.5014, 0.26], ["Si", 0.2514, 0.7486, 0.26], ["Si", 0.4986, 0.0014, 0.26], ["Si", 0.7514, 0.2486, 0.26], ["Si", 0.4986, 0.5014, 0.26], ["Si", 0.7514, 0.7486, 0.26], ["Ge", 0.1236, 0.3736, 0.2168], ["Si", 0.3764, 0.1264, 0.2168], ["Ge", 0.1236, 0.8736, 0.2168], ["Si", 0.3764, 0.6264, 0.2168], ["Ge", 0.6236, 0.3736, 0.2168], ["Si", 0.8764, 0.1264, 0.2168], ["Ge", 0.6236, 0.8736, 0.2168], ["Si", 0.8764, 0.6264, 0.2168], ["Si", 0.9986, 0.2486, 0.1727], ["Ge", 0.2514, 0.0014, 0.1727], ["Si", 0.9986, 0.7486, 0.1727], ["Ge", 0.2514, 0.5014, 0.1727], ["Si", 0.4986, 0.2486, 0.1727], ["Ge", 0.7514, 0.0014, 0.1727], ["Si", 0.4986, 0.7486, 0.1727], ["Ge", 0.7514, 0.5014, 0.1727], ["Si", 0.1236, 0.1264, 0.1295], ["Si", 0.3764, 0.3736, 0.1295], ["Si", 0.1236, 0.6264, 0.1295], ["Si", 0.3764, 0.8736, 0.1295], ["Si", 0.6236, 0.1264, 0.1295], ["Si", 0.8764, 0.3736, 0.1295], ["Si", 0.6236, 0.6264, 0.1295], ["Si", 0.8764, 0.8736, 0.1295], ["Si", 0.9991, 0.0032, 0.0862], ["Si", 0.249, 0.2484, 0.0879], ["Si", 0.0009, 0.5047, 0.0869], ["Si", 0.2527, 0.744, 0.0873], ["Si", 0.506, 0.9974, 0.0872], ["Si", 0.7522, 0.2454, 0.0866], ["Si", 0.4985, 0.5053, 0.0809], ["Si", 0.7523, 0.7483, 0.0861], ["Ge", 0.1175, 0.3683, 0.0447], ["Si", 0.3822, 0.1315, 0.0467], ["Ge", 0.1213, 0.8638, 0.0463], ["Si", 0.3741, 0.6408, 0.0366], ["Ge", 0.6463, 0.3799, 0.0392], ["Si", 0.8754, 0.1278, 0.0408], ["Ge", 0.6005, 0.8447, 0.0431], ["Si", 0.8871, 0.6321, 0.0404], ["Si", 0.9739, 0.2799, 0.9983], ["Ge", 0.2698, 0.9813, 0.0089], ["Si", 0.9826, 0.7817, 0.9947], ["Ge", 0.2533, 0.4854, 0.9999], ["Si", 0.443, 0.2583, 0.9909], ["Ge", 0.7435, 0.9791, 0.0065], ["Si", 0.4275, 0.752, 0.9739], ["Ge", 0.8234, 0.4572, 0.0006], ["O", 0.4093, 0.2211, 0.8261], ["O", 0.6644, 0.8802, 0.5384], ["O", 0.032, 0.2558, 0.9518], ["O", 0.5612, 0.7264, 0.9557], ["Ho", 0.232, 0.9782, 0.4983], ["Ho", 0.2666, 0.5722, 0.7884], ["Ho", 0.7561, 0.0016, 0.7562], ["Ho", 0.9354, 0.1393, 0.5277], ["O", 0.8364, 0.4502, 0.7655], ["O", 0.3843, 0.4318, 0.6669], ["O", 0.1384, 0.0719, 0.5508], ["Ho", 0.5025, 0.0281, 0.925], ["Mg", 0.3681, 0.5579, 0.5385], ["O", 0.2579, 0.9134, 0.6205], ["O", 0.0358, 0.5164, 0.8774], ["Mg", 0.3892, 0.3001, 0.6222], ["Ho", 0.5338, 0.5629, 0.6173], ["Ho", 0.7262, 0.3092, 0.7288], ["O", 0.0332, 0.3071, 0.5441], ["O", 0.1163, 0.058, 0.8176], ["O", 0.8761, 0.8847, 0.9851], ["O", 0.9356, 0.4784, 0.6082], ["O", 0.9968, 0.869, 0.6119], ["O", 0.5152, 0.9425, 0.6093], ["O", 0.5553, 0.0015, 0.7714], ["Ho", 0.8332, 0.0883, 0.6532], ["O", 0.3959, 0.1967, 0.9473], ["O", 0.2031, 0.2726, 0.879], ["O", 0.1219, 0.4354, 0.6828], ["O", 0.1788, 0.7543, 0.8708], ["Ho", 0.3855, 0.8171, 0.8629], ["O", 0.3606, 0.3748, 0.4523], ["O", 0.3101, 0.9716, 0.8974], ["O", 0.9126, 0.0049, 0.7129], ["O", 0.8335, 0.2802, 0.8733], ["O", 0.3664, 0.1749, 0.6691], ["Mg", 0.107, 0.6048, 0.708], ["O", 0.2497, 0.1792, 0.479], ["O", 0.814, 0.6162, 0.8399], ["Mg", 0.0907, 0.7323, 0.5921], ["O", 0.393, 0.69, 0.635], ["O", 0.2848, 0.6437, 0.7223], ["Ho", 0.6718, 0.6292, 0.913], ["O", 0.8914, 0.305, 0.6871], ["O", 0.4528, 0.9083, 0.6997], ["O", 0.651, 0.4574, 0.6714], ["O", 0.567, 0.6822, 0.7026], ["Ho", 0.5879, 0.1221, 0.8262], ["O", 0.3652, 0.8846, 0.443], ["O", 0.8395, 0.0645, 0.581], ["O", 0.2633, 0.3951, 0.7626], ["O", 0.4565, 0.5702, 0.4829], ["O", 0.5239, 0.0301, 0.4761], ["Ho", 0.0289, 0.3182, 0.6358], ["O", 0.7705, 0.4859, 0.9474], ["O", 0.5472, 0.9485, 0.8641], ["O", 0.389, 0.3935, 0.9946], ["Ho", 0.5069, 0.7874, 0.7574], ["O", 0.875, 0.3835, 0.4469], ["O", 0.9751, 0.0304, 0.8946], ["O", 0.4019, 0.9027, 0.9805], ["O", 0.128, 0.6902, 0.6525], ["O", 0.1807, 0.7827, 0.4752], ["Ho", 0.7069, 0.825, 0.8412], ["O", 0.7077, 0.6785, 0.6178], ["Mg", 0.1957, 0.8421, 0.9294], ["O", 0.1707, 0.9974, 0.9654], ["Ho", 0.0241, 0.3724, 0.7436], ["Ho", 0.2466, 0.5283, 0.6315], ["Ho", 0.8956, 0.4306, 0.8362], ["O", 0.1341, 0.8948, 0.7199], ["Ho", 0.5986, 0.8275, 0.6576], ["O", 0.6984, 0.0236, 0.9533], ["O", 0.914, 0.6619, 0.702], ["O", 0.3872, 0.906, 0.5327], ["Ho", 0.9694, 0.8363, 0.6782], ["Mg", 0.1082, 0.0038, 0.6065], ["O", 0.4843, 0.6792, 0.5589], ["Ho", 0.2153, 0.2334, 0.8046], ["Mg", 0.3775, 0.0469, 0.6262], ["O", 0.7827, 0.8959, 0.6508], ["O", 0.3288, 0.8058, 0.7976], ["O", 0.5555, 0.7027, 0.8608], ["Mg", 0.0965, 0.3832, 0.9135], ["O", 0.0199, 0.2987, 0.8079], ["O", 0.8903, 0.8444, 0.4474], ["O", 0.0141, 0.5578, 0.4757], ["Ho", 0.0091, 0.5079, 0.5455], ["Ho", 0.1534, 0.1007, 0.9087], ["O", 0.9746, 0.7894, 0.8094], ["O", 0.7132, 0.7981, 0.7715], ["Ho", 0.4894, 0.5004, 0.719], ["Ho", 0.9228, 0.1289, 0.8372], ["Ho", 0.6977, 0.3106, 0.9199], ["O", 0.5684, 0.1903, 0.8917], ["O", 0.8029, 0.7877, 0.9001], ["Ho", 0.1407, 0.8795, 0.7932], ["O", 0.7071, 0.6976, 0.4705], ["Ho", 0.2859, 0.8047, 0.6815], ["Ho", 0.5391, 0.0324, 0.5458], ["O", 0.5305, 0.3054, 0.7362], ["O", 0.4139, 0.4437, 0.5823], ["Mg", 0.236, 0.5948, 0.8987], ["O", 0.2096, 0.3315, 0.6097], ["O", 0.1516, 0.2068, 0.7347], ["O", 0.7545, 0.1888, 0.7824], ["O", 0.0384, 0.116, 0.6475], ["Ho", 0.8686, 0.6544, 0.7718], ["O", 0.3325, 0.7219, 0.9346], ["O", 0.7859, 0.1985, 0.4864], ["O", 0.3386, 0.5121, 0.8554], ["Ho", 0.545, 0.7641, 0.5029], ["Ho", 0.8138, 0.5496, 0.6562], ["Mg", 0.0807, 0.0712, 0.7078], ["O", 0.2088, 0.4845, 0.946], ["Ho", 0.9792, 0.7076, 0.8743], ["Ho", 0.4941, 0.1158, 0.7178], ["O", 0.0243, 0.0125, 0.4782], ["Ho", 0.2303, 0.2454, 0.5487], ["O", 0.5926, 0.2843, 0.9903], ["O", 0.9589, 0.7146, 0.5466], ["Mg", 0.2724, 0.3164, 0.7043], ["Mg", 0.0058, 0.7361, 0.4871], ["Mg", 0.5104, 0.5451, 0.8389], ["O", 0.3981, 0.1636, 0.5774], ["Mg", 0.3927, 0.8167, 0.5874], ["Ho", 0.8134, 0.8401, 0.5809], ["O", 0.776, 0.0021, 0.8271], ["O", 0.1866, 0.5866, 0.565], ["O", 0.5849, 0.4468, 0.8868], ["O", 0.6807, 0.1165, 0.698], ["O", 0.0632, 0.5655, 0.7672], ["O", 0.0428, 0.7532, 0.9488], ["Ho", 0.4012, 0.3203, 0.8835], ["O", 0.475, 0.5886, 0.7809], ["Mg", 0.848, 0.9453, 0.9258]]}, "definitions": "The barrier for holes is the channel's valence edge less the insulator's, and that for electrons is the insulator's conduction edge less the channel's. By our own rule, the glass's valence edge passes over one filled level for every 20 anions, which in oxides usually puts it 0.2 to 0.7 eV under the highest, and with nitrogen can put it further. Its conduction edge passes over up to as many empty levels that are spread over fewer than ten atoms.", "run_times": ["r²SCAN and HSE06 on the channel's crystal in our DFT code (8 atoms): 120 s on 16 vCPUs (Intel Xeon).", "melt, quench and vibrations of the glass with PET-MAD, 6 runs (101 atoms): 1,040 to 2,885 s each on 4 vCPUs (AMD EPYC, Intel Xeon).", "r²SCAN relaxation of the glass in our DFT code, 6 runs (101 atoms): 132 to 506 s each on 16 vCPUs (AMD EPYC, Intel Xeon).", "levels of the glass in our DFT code, once with HSE06 and twice with dielectric-dependent PBE0, 6 runs (101 atoms): 210 to 585 s each on 16 vCPUs (AMD EPYC, Intel Xeon).", "melt and quench of the insulator on the channel with PET-MAD, 10 runs (224 atoms): 573 to 1,198 s each on 16 vCPUs (AMD EPYC, Intel Xeon).", "r²SCAN relaxation of the stack in our DFT code, 10 runs (224 atoms): 198 to 534 s each on 16 vCPUs (AMD EPYC, Intel Xeon)."]}